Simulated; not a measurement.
{"formula": "RbF", "space_group": "Fm-3m", "property": "an insulator's gap by self-consistent GW, the same whatever the starting functional", "method": {"name": "QSGW, starting from the crystal as relaxed in r²SCAN", "program": "VASP 6.6.1; our DFT code", "as_run": ["QSGW, by VASP on top of our DFT code's G₀W₀, on the structure that r²SCAN relaxed in our DFT code, without spin–orbit coupling or phonons. Starting from HSE06, the levels and orbitals are iterated in both G and the screening."], "by_quantity": ["band gap, least direct gap: QSGW"], "in_general": "Quasiparticle self-consistent GW iterates the levels and orbitals until they reproduce themselves, so it doesn't depend on the starting functional. Its screening lacks the attraction between electrons and holes and is too weak, so its gaps were 0.55 eV wider than measured ones on average over 154 crystals (Großmann and colleagues, 2025). Spin–orbit coupling and phonons, which both narrow gaps, are left out. Our DFT code calculates the first step and VASP the further cycles. Our own scripts extrapolate the first step in plane waves and k-points, add the cycles' change, corrected for their coarse mesh, and interpolate onto denser bands."}, "notes": ["QSGW, by VASP on top of our DFT code's G₀W₀, on the structure that r²SCAN relaxed in our DFT code, without spin–orbit coupling or phonons. Starting from HSE06, the levels and orbitals are iterated in both G and the screening."], "values": {"band_gap_by_QSGW_in_eV": 12.11, "least_direct_gap_by_QSGW_in_eV": 12.31}, "structure": {"cell": {"a": 5.636}, "sites": [["Rb", "4a", 0, 0, 0], ["F", "4b", 0.5, 0.5, 0.5]], "relaxed_in": "r²SCAN", "starting_structure": "a measured one from the Crystallography Open Database"}, "notes_on_the_results": {"notes": ["Band gap by QSGW: 12.11 eV, indirect, from X to Γ. The least direct gap is 12.31 eV, at Γ.", "Between the two edge states HSE06 gives a gap of 7.64 eV, one step of GW from it gives 10.39 and QSGW gives 12.11."], "on_the_method": {"caveats": ["The numerical error is about ±0.15 eV, its largest part from the cycles' basis."], "uncertainty_of_the_calculation": {"band gap": "0.15 eV"}}}, "run_times": {"this_calculation": ["Our DFT code, G₀W₀@HSE06 quasiparticle energies with their ground state, 2 runs (2 atoms, 110 bands, 100 eV screening cutoff): 11 s (4×4×4 k-mesh) and 21 s (128 k-points) on 4 vCPUs (Intel Xeon).", "Our DFT code, G₀W₀@r²SCAN quasiparticle energies with their ground state, 4 runs (2 atoms, 2×2×2 k-mesh): from 1 s (110 bands, 100 eV screening cutoff) to 2.5 min (1,502 bands, 600 eV screening cutoff) on 4 vCPUs (Intel Xeon), summing to 3.1 min.", "Our DFT code, r²SCAN single point with band energies (2 atoms, 6×6×6 k-mesh, bands at 9 k-points): 1 s on 4 vCPUs (Intel Xeon)."]}}